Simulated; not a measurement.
{"formula": "Ba2TiO4", "space_group": "P2_1/c", "property": "relaxed structure and formation energy", "method": {"name": "r²SCAN", "program": "dft", "known_error": "On oxides and halides in our tests, it missed measured formation enthalpies by 0.07 eV per atom and volumes by 1% on average. Its competing phases and elements may have used one too. Put on one zero, their energies agreed within 0.13 meV per atom in nine of ten, but about one magnetic run in fifty ended in another state."}, "notes": ["A learned potential took the relaxation's first steps, and DFT finished it. No distortion of lower symmetry was looked for, except any that an order of spins or orbitals brings, so the crystal may be unstable against one.", "The hull is built from a list of measured and predicted phases of these elements, in the same method. Most of those were relaxed by a learned potential and then loosely by DFT, which in a few left the potential's cell as it was.", "In our tests the cohesive energies of 22 transition metals missed by 0.4 eV per atom on average, and a compound carries its elements' errors in proportion.", "A label such as Ba1 counts that element's sites, in the structure's order.", "The formation energy is relative to bcc Ba, ω-Ti (lower in r²SCAN than its usual form) and O₂ molecules.", "In a wide-gap oxide of Ti, V, Nb, Ta, Mo or W, the gap in r²SCAN is typically 0 to 15% below the measured edge of absorption, by our tests."], "structure": {"cell": {"a": 6.148, "b": 7.682, "c": 11.873, "beta": 117.45}, "sites": [["Ba", "4e", 0.0251, -0.0011, 0.3007], ["Ba", "4e", 0.3069, 0.1594, 0.0743], ["Ti", "4e", 0.3434, 0.72, 0.0828], ["O", "4e", 0.1424, 0.6755, 0.6375], ["O", "4e", 0.2591, 0.6813, 0.4281], ["O", "4e", 0.2791, 0.0091, 0.5655], ["O", "4e", 0.3336, 0.2397, 0.8116]], "relaxed_in": "r²SCAN", "before_relaxation": {"source": "a measured one from the Crystallography Open Database", "space_group": "P2_1/c", "cell": {"a": 6.096, "b": 7.681, "c": 11.902, "beta": 117.77}, "sites": [["Ba", "4e", 0.0285, 0.0002, 0.3006], ["Ba", "4e", 0.31, 0.1588, 0.0754], ["Ti", "4e", 0.3413, 0.7202, 0.0824], ["O", "4e", 0.1445, 0.6757, 0.6396], ["O", "4e", 0.2505, 0.6801, 0.4267], ["O", "4e", 0.2872, 0.0066, 0.569], ["O", "4e", 0.3333, 0.2366, 0.8143]]}}, "values": {"formation_energy_eV_per_atom": -3.286, "energy_above_hull_meV_per_atom": 0, "cohesive_energy_eV_per_atom": 6.16, "band_gap_eV": 4.8, "gap_is_direct": false, "least_direct_gap_eV": 4.91, "density_g_per_cm3": 5.16, "volume_Å3_per_atom": 17.77, "magnetic_order": "none", "dimensions_of_bonding": 3, "is_polar": false, "nearest_neighbours_Å": {"Ti–O": 1.79, "Ba–O": 2.55}, "neighbours": {"Ba1": "8 O at 2.70 to 2.96 Å", "Ba2": "8 O at 2.55 to 3.47 Å and 1 Ti at 3.38 Å [2 more O at 3.66 to 3.76 Å]", "Ti": "4 O (1 at 1.79, 1 at 1.82 and 2 at 1.83 Å) [TiO₄ tetrahedron, angles 104 to 113°]", "O1": "1 Ti at 1.83 Å and 4 Ba at 2.71 to 2.98 Å", "O2": "1 Ti at 1.83 Å and 5 Ba (4 at 2.69 to 3.08 and 1 at 3.47 Å)", "O3": "1 Ti at 1.79 Å and 3 Ba (1 at 2.55, 1 at 2.79 and 1 at 2.96 Å)", "O4": "1 Ti at 1.82 Å and 4 Ba (3 at 2.70 to 2.85 and 1 at 3.26 Å)"}, "shortest_distances_of_other_pairs_Å": {"Ba–Ba": 3.91}, "lowest_mixture_of_other_formulas": [{"formula": "Ba3Ti2O7", "space_group": "Fmm2", "share_of_atoms": 0.571, "formation_energy_eV_per_atom": -3.332, "structure_is_from": "the Materials Project"}, {"formula": "Ba3TiO5", "space_group": "I4/mcm", "share_of_atoms": 0.429, "formation_energy_eV_per_atom": -3.176, "structure_is_from": "the Materials Project"}], "energy_above_that_mixture_meV_per_atom": -21}, "measured": ["Measured at an unlisted temperature: a = 6.096 Å, b = 7.681 Å, c = 11.902 Å and β = 117.77° (Wu and Brown, Acta Crystallographica B 29, 2009, 1973; COD 2107242). The relaxed volume is 0.9% larger. In the measured cell, the relaxed fractional coordinates put every atom within 0.06 Å of its measured place.", "The measured enthalpy of formation is −3.321 eV per atom, taken here to be of the form with space group P2_1/c (quoted from Dean, Lange's Handbook of Chemistry, 1979).", "A measured enthalpy of formation is usually for about 298 K, and from the elements in their standard states. It includes zero-point motion and the heat that the compound and its elements take up from 0 K, which a calculated formation energy leaves out.", "Measured: density 5.3 g/cm³ (pycnometric).", "Measured: formation enthalpy -538 kcal/mol, or -3.333 eV/atom (298 K).", "Measured: formation enthalpy -3.321 eV per atom.", "Measured: formation enthalpy -2243 kJ/mol.", "Measured: volume 17.61 Å³/atom (diffraction).", "Measured: volume 17.65 Å³/atom (diffraction)."], "notes_on_the_results": {"notes": ["Through its 8 O, Ba1 shares faces with 6 Ba, edges with 1 Ba and 2 Ti, and corners with 4 Ba and 4 Ti. Through its 8 O, Ba2 shares faces with 5 Ba, edges with 1 Ba and 3 Ti, and corners with 8 Ba and 2 Ti. Through its 4 O, Ti shares edges with 5 Ba, and corners with 6 Ba.", "Another structure of this formula, in space group Pna2_1, lies 1 meV per atom above the crystal, which counts as a tie, and has nearly the same volume.", "The relaxed crystal is itself among the listed phases, one from the Materials Project, and the Materials Project or the COD lists a sample in its space group.", "No moments survive from a start with parallel spins.", "The band gap is indirect, from the zone-boundary point k = (0.5, 0, 0) to Γ. The least direct gap lies at Γ. Here k is in the reciprocal axes of the conventional cell."]}, "run_times": {"relaxation_and_ground_state": ["r²SCAN single point, 2 runs (28 atoms): 14 s (24 k-points, spin-polarised) and 14 s (80 k-points) on 16 vCPUs (AMD EPYC).", "r²SCAN relaxation (28 atoms, 24 k-points, 5 steps): 18 s on 16 vCPUs (AMD EPYC).", "r²SCAN single point with band energies, 3 runs (28 atoms, 24 k-points): from 9 s (bands at 10 k-points) to 21 s (bands at 74 k-points) on 16 vCPUs (AMD EPYC), summing to 40 s.", "Together these used 23 vCPU-minutes."]}}